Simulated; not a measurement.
{"formula": "Zn2SeS", "space_group": "P3m1", "property": "point defect", "of": {"defect": "interstitial S"}, "method": {"name": "r²SCAN supercell at one k-point, searched from several starting structures in PBEsol, corrected for its size, and set against HSE06's band edges", "program": "VASP 6.6.1, with our DFT code for the band edges and the permittivity, and pydefect 0.10.1 for the correction", "known_error": "This sort of defect wasn't checked systematically, but donors' levels deeper than 0.1 eV were 0.4 eV from measured ones on average, and anion vacancies' 0.6 eV; formation energies were 0.5 eV off for Schottky and Frenkel pairs, nearly all in halides, and a like calculation of neutral oxygen vacancies was 0.8 eV off."}, "notes": ["Charges from +2 to −2 were calculated, in a supercell of 48 atoms whose images lie 10.1 Å apart. There, at one mean-value k-point, away from Γ, VASP relaxed 17 defect structures with PBEsol, and then, with r²SCAN, the best at each charge that the defect held. A relaxation stops, often at its first step in the second functional, once it is predicted to gain under 4 meV more in the first or 8 meV in the second, and that gain is counted. One that runs out of steps may have up to 50 meV left. The size correction (after Kumagai and Oba) uses a static permittivity of 8.7 to 9.2 by axis.", "The remaining notes are on the crystal's structure and ground state.", "The gap in r²SCAN is typically 20 to 30% too narrow, by our tests."], "caution": "Some of these results are doubtful; see the notes after them.", "structure": {"cell": {"a": 3.903, "c": 6.411}, "sites": [["Zn", "1a", 0, 0, 0], ["Zn", "1b", "1/3", "2/3", 0.4775], ["Se", "1a", 0, 0, 0.6166], ["S", "1b", "1/3", "2/3", 0.1136]], "relaxed_in": "r²SCAN", "starting_structure": "a calculated one from the Open Quantum Materials Database"}, "values": {"host_band_gap_eV": 2.66, "stable_charges": [1, 0, -2], "transition_levels": [{"charges": "+1/0", "above_valence_band_eV": 0.3, "below_conduction_band_eV": 2.36}, {"charges": "0/-2", "above_valence_band_eV": 2.34, "below_conduction_band_eV": 0.31}], "formation_energy_with_fermi_level_at_valence_band_top_eV": {"+1": 1.86, "0": 2.16, "-2": 6.85}, "formation_energy_with_fermi_level_in_mid_gap_eV": 2.16, "growth_for_these_energies": {"favours_the_defect": "most", "chemical_potentials_from_elements_at_0_K_eV": {"S": -0.26}, "in_equilibrium_with": ["the phases into which the crystal would decompose, in its place", "elemental Se", "solid ZnS from the Materials Project"]}, "opposite_growth": {"chemical_potentials_from_elements_at_0_K_eV": {"S": -1.96}, "in_equilibrium_with": ["the phases into which the crystal would decompose, in its place", "elemental Zn", "solid ZnSe from the Materials Project"], "adds_to_formation_energy_eV": 1.7}, "unpaired_electrons": {"+1": 1, "0": 0, "-2": 0}}, "ground_state": {"method": "r²SCAN", "program": "our DFT code", "energy_above_hull_meV_per_atom": 16, "magnetic_order": "none"}, "notes_on_the_results": {"notes": ["Aligned by the mean electrostatic potential, HSE06's valence-band top lies 0.36 eV below r²SCAN's, and its conduction-band bottom 0.21 eV above r²SCAN's, whose gap is 2.08 eV with the supercell's settings. Unless it is said below, a deep level stays put while those edges move, so its depth changes by that edge's shift.", "The level (0/−2) takes more than one electron at once (negative U), and there the charge −1 lies 0.31 eV higher with its hole self-trapped (and its self-interaction taken out).", "At a charge of −2, it has 6 Zn at 2.37 to 2.67 Å and 1 S at 2.88 Å. At a charge of 0, it has 1 S at 2.02 Å and 2 Zn at 2.27 to 2.30 Å, and one S atom has moved 1.0 Å away from it. At a charge of +1, with one unpaired electron and 75% of the atoms' spin on two S and one Se, it has 1 S at 1.99 Å and 1 Zn at 2.34 Å, and one S atom has moved 0.9 Å away from it.", "These energies put the crystal 16 meV per atom above its competing phases of other formulas, which is within the functional's error, so it is taken as level with them, which narrows the chemical potentials' range or fixes them. From its element at 0 K, whatever else that would form, it costs 0.26 eV less.", "The following capture's numbers are only for information, and aren't settled, since one of its two states is never stable. At a charge of −1 the defect can capture an electron from the conduction-band bottom, which frees 0.63 eV. The atoms then move, by 11.4 amu^½ Å in mass-weighted distance, and give 0.98 eV to phonons, which is more than that, so it gives off no light. Of that relaxation, 0.12 eV is the correction for the cell's size, mostly for the ions' polarisation beyond it. The motion and its forces are only those within the cell. By the forces that set off that motion, the phonons' mean energy is 25 meV, and so the Huang–Rhys factor is 38. The two states' parabolas cross 0.03 eV up, which is the classical barrier to capture without light. Any error in HSE06's gap passes into these energies. This capture is at the level (−1/−2), 2.03 eV above the valence-band top and 0.63 eV below the conduction-band bottom. That isn't among the levels above, since the state at a charge of −1 misses being stable by 0.31 eV where it comes nearest. In that state the hole traps itself. It is shared by two S, which close from 2.88 to 2.71 Å and hold 35% of its orbital each.", "With the Fermi level at the valence-band top, the formation energy is 4.82 eV at a charge of −1. By these runs that charge is never stable.", "The level (+1/0) lies inside r²SCAN's own valence band, and would leave the gap if it moved with that edge to HSE06's. Each charge's spin was chosen in PBEsol, at a k-point that splits degenerate levels, so a higher one may be the true one. Only its likeliest places were calculated, so a lower one may have been missed. Only the nearest neighbours are listed, so longer bonds may be left out. HSE06 often makes so wide a gap too narrow, by a few tenths of an eV or, in the widest, by over 2 eV, so levels may lie further from one edge or both than is given, and one just inside the true gap may be missed. The edges' error also passes into the formation energies of charged states, and of those with a shallow or localised carrier.", "The remaining notes are on the crystal's structure and ground state.", "Another structure of this formula, one from the Materials Project in space group P-4m2, lies 6 meV per atom below the crystal."]}, "run_times": {"this_property": ["Our DFT code, r²SCAN single point (4 atoms, 144 k-points): 4 s on 4 vCPUs (AMD EPYC).", "Our DFT code, HSE06 single point (4 atoms, 144 k-points): 11 s on 16 vCPUs (AMD EPYC).", "Our DFT code, r²SCAN single point with band energies (4 atoms, 288 k-points, bands at 4 k-points): 7 s on 4 vCPUs (AMD EPYC).", "Our DFT code, r²SCAN DFPT Γ-point phonons, permittivity and Born charges with their ground state (4 atoms, 240 k-points, further k-points of its own for the field's response): 36 s on 4 vCPUs (AMD EPYC).", "pydefect, finite-size charge corrections, 23 runs: 2 to 4 s each on 4 vCPUs, summing to 65 s.", "Its runs, timed or not, include those on the perfect crystal, and any on an element, but not those behind its hull of competing phases."]}}